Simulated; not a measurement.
{"formula": "Ag3HfBr2F6", "space_group": "C2/m", "property": "Bader charges", "method": {"name": "r²SCAN, with Bader's analysis of the density", "program": "our DFT code", "known_error": "In our tests on over 100 crystals, our DFT code's and VASP's mean charges of an element differed by 0.01 e in the median, and by about 0.3 e at most, in perchlorates, where our DFT code's match a calculation with all the electrons."}, "notes": ["Sites are numbered by element in the order of the structure's list, and are given only where an element's atoms differ by 0.05 e or more.", "A Bader charge is not an oxidation state: in a salt it's usually smaller, and in an alloy it also counts how the atoms share the space.", "Our own script averages the atoms' charges, and gives any maximum of the density on a bond between two like atoms of a non-metal or metalloid to those atoms.", "Electrons between the atoms, as in an electride, count as an atom's unless the density has a maximum there.", "The values leave out spin–orbit coupling.", "The remaining notes are on the crystal's structure and ground state.", "Without a U, r²SCAN can turn an insulating oxide or halide with moments into a metal.", "r²SCAN can give a metal moments that are too large, or that the real one lacks, and can choose the wrong order."], "structure": {"cell": {"a": 13.389, "b": 6.684, "c": 4.916, "beta": 88.42}, "sites": [["Ag", "2a", 0, 0, 0], ["Ag", "4f", 0.25, 0.25, 0.5], ["Hf", "2d", 0, 0.5, 0.5], ["Br", "4i", 0.1866, 0, 0.1432], ["F", "4i", 0.3684, 0, 0.7035], ["F", "8j", 0.057, 0.2826, 0.7316]], "relaxed_in": "r²SCAN", "starting_structure": "a calculated one from the Alexandria database"}, "values": {"mean_charges_e": {"Ag": 0.78, "Hf": 2.9, "Br": -0.33, "F": -0.76}, "charges_of_unlike_sites_e": {"Ag1": 0.92, "Ag2": 0.71}, "mean_basin_volumes_Å3": {"Ag": 19.2, "Hf": 9.8, "Br": 30.3, "F": 15.3}}, "ground_state": {"method": "r²SCAN", "program": "our DFT code", "energy_above_hull_meV_per_atom": 45, "magnetic_order": "ferromagnetic"}, "notes_on_the_results": {"notes": ["The remaining notes are on the crystal's structure and ground state.", "The ground state's Fermi level lies about 0.4 eV below a gap of about 2.7 eV, with 1 hole between them for every 12 atoms."]}, "run_times": {"this_property": ["Our DFT code, r²SCAN single point with Bader charges (12 atoms, 480 k-points, spin-polarised): 37 s on 16 vCPUs (AMD EPYC)."]}}